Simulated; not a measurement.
{"formula": "FeGa3", "space_group": "P4_2/mnm", "property": "an insulator's quasiparticle gap, with spin–orbit coupling", "method": {"name": "G₀W₀ with spin–orbit coupling, starting from the crystal as relaxed in r²SCAN", "program": "dft", "run_in": "G₀W₀ with spin–orbit coupling", "as_run": ["G₀W₀ from r²SCAN, by the DFT code, on the structure that r²SCAN relaxed in the DFT code, with the screening's full dependence on frequency and without phonons. Each band edge is then moved as spin–orbit coupling moves it in r²SCAN."], "by_quantity": ["band gap, least direct gap: G₀W₀ from r²SCAN, plus r²SCAN's shift by spin–orbit coupling"], "in_general": "One step of many-body perturbation theory corrects the band edges, usually r²SCAN's. With elements beyond Ni, each then moves as spin–orbit coupling moves it in r²SCAN. Excitons and phonons are left out. On 23 heavy-atom crystals it missed measured gaps by 0.2 eV on average and 0.9 at worst, mostly too wide. Beyond those, CsF's was 0.8 too narrow. Those tests extrapolated the basis, where this calculation takes the DFT code's correction for it, and their errors needn't hold where compact d or f levels form a band edge. The DFT code calculates the quasiparticle levels, and r²SCAN's with and without the coupling. Our own scripts extrapolate the first in k-points, apply the DFT code's correction for the incomplete basis, interpolate them onto the crystal's denser bands, and add the coupling's effect.", "caveats": ["No parameter was fitted to measurement, but r²SCAN is G₀W₀'s usual start here because it came nearest to measured gaps in tests, which may have included this crystal."]}, "notes": ["G₀W₀ from r²SCAN, by the DFT code, on the structure that r²SCAN relaxed in the DFT code, with the screening's full dependence on frequency and without phonons. Each band edge is then moved as spin–orbit coupling moves it in r²SCAN."], "caution": "Some of these results are doubtful; see the notes after them.", "structure": {"cell": {"a": 6.185, "c": 6.495}, "sites": [["Fe", "4f", 0.157, 0.157, 0], ["Ga", "4c", 0, 0.5, 0], ["Ga", "8j", 0.3447, 0.3447, 0.2637]], "relaxed_in": "r²SCAN", "starting_structure": "a measured one from the Crystallography Open Database"}, "values": {"band_gap_by_G₀W₀_plus_r²SCAN's_shift_by_spin–orbit_coupling_in_eV": 0.65, "least_direct_gap_by_G₀W₀_plus_r²SCAN's_shift_by_spin–orbit_coupling_in_eV": 0.83, "excess_of_the_least_direct_gap_over_the_band_gap_by_G₀W₀_plus_r²SCAN's_shift_by_spin–orbit_coupling_in_eV": 0.19}, "notes_on_the_results": {"notes": ["Band gap in G₀W₀, with spin–orbit coupling: 0.65 eV, indirect, from A to a point near k = (0, 0, 0.4). The least direct gap is 0.83 eV, at a point near k = (0, 0, 0.39). Here k is in the reciprocal axes of the conventional cell. Without the coupling the band gap is 0.65 eV. The steps and the error that follow are of that gap.", "In r²SCAN, G₀W₀'s two edge states lie 0.63 eV apart. With bare exact exchange in place of r²SCAN's exchange and correlation they would lie 5.4 eV apart, so screening takes back 4.7 eV. The quasiparticles' weights Z are 0.71 at the top and 0.72 at the bottom.", "Convergence: 54 k-points, with the screening and the empty bands cut off at 100 eV, give an unconverged 0.55 eV between the final edge states. Extrapolating the mesh, from 32 and 54 points, changes that by −0.01 eV. The DFT code's own correction for the incomplete basis, taken from two further runs on that finer mesh, one without it and one with it and with the program's own choice of bands and screening cutoff, changes those states' separation by +0.11 eV. An edge lies between the mesh's points, where the correction is interpolated. The numerical error is about ±0.28 eV, mostly from the basis. That error's share from the basis isn't measured for this crystal, but is taken as 40% of the correction, and at least 0.25 eV.", "The compact d levels of Fe converge very slowly with the basis in GW, so where they form a band edge, the gap rests on the DFT code's correction for that basis, and may be off by a few tenths of an eV. If the gap lies between d levels of Fe, it is among the least sure in GW, and two starts can differ by over 0.5 eV."], "on_the_method": {"caveats": ["The compact d levels of Fe converge very slowly with the basis in GW, so where they form a band edge, the gap rests on the DFT code's correction for that basis, and may be off by a few tenths of an eV.", "An edge lies between the mesh's points, where the correction is interpolated. The numerical error is about ±0.28 eV, mostly from the basis. That error's share from the basis isn't measured for this crystal, but is taken as 40% of the correction, and at least 0.25 eV."], "uncertainty_of_the_calculation": {"band gap": "0.28 eV"}}}, "run_times": {"this_calculation": ["G₀W₀@r²SCAN quasiparticle energies with their ground state, 2 runs (16 atoms, 674 bands, 100 eV screening cutoff): 9.4 min (32 k-points) and 15 min (54 k-points) on 16 vCPUs (AMD EPYC).", "G₀W₀@r²SCAN quasiparticle energies without the basis correction, with their ground state (16 atoms, 54 k-points, 674 bands, 100 eV screening cutoff): 1.9 min on 16 vCPUs (Intel Xeon).", "G₀W₀@r²SCAN quasiparticle energies with the basis correction, with their ground state (16 atoms, 54 k-points, 470 bands, 100 eV screening cutoff): 2.4 min on 16 vCPUs (Intel Xeon).", "r²SCAN single point with band energies, 2 runs (16 atoms, 5×5×5 k-mesh): 21 s (bands at 4 k-points) and 24 s (bands at 13 k-points) on 4 vCPUs (Intel Xeon).", "r²SCAN+SOC single point with band energies (16 atoms, 54 k-points, with a search for the band edges over many further k-points): 4.4 min on 16 vCPUs (AMD EPYC).", "Together these used 8.9 vCPU-hours."]}}